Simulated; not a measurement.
{"material": "amorphous SiO₂/largely crystalline HfO₂ with an oxide layer of 50% V and 50% Y, at 3.6×10¹⁴ cations/cm²", "family": "thinner and thicker dipole layers between amorphous silica and largely crystalline hafnia", "design": {"dopant": "V", "codopant": "Y", "share": 50, "cations": 4}, "added_cations_1e14_per_cm2": {"V": 1.81, "Y": 1.81}, "method": "Learned potentials made this structure. NEP89 quenched the two films, and PET-MAD relaxed them, and then, with every mass set to 25 u, melted the middle of the stack at 5000 K, held it at 3200 K for 4.5 ps, cooled it to 1400 K in 9 ps and then to 100 K, and relaxed it. r²SCAN at 500 eV (PAW, Γ point, dipole correction) then relaxed it for up to 12 steps, towards 0.12 eV/Å. Atoms tagged 0 stayed where the potentials put them, and those tagged 2 moved as one body. The undoped stacks' and crystalline oxides' values were calculated beforehand in the DFT code, with the same PAW files. A threshold shift is the vacuum step of a blank, which is the same stack with a layer of HfO₂, less this stack's. The blank's layer has as many cations as this one. What HSE06 adds to the blank is taken from a blank with eight. No cell was tested for whether bonds still join the silica to the hafnia.", "check_against_measurements": "At this dose the method failed its check. With La, Al and Y, mean shifts from the blank were 0.165 V off, where predicting no shift gives 0.166, though the three came out in the measured order. From the stack with no layer, which wasn't the check's zero, they were 0.05 V off. The measured values were interpolated or scaled from other doses, and the other elements and quantities are unchecked at this one. No measured shift was compared for V. Measured with Y alone, in other stacks: −0.14 V for 0.1 nm of its oxide, and −0.22 V for 0.7 nm (Zheng et al., IEEE Transactions on Electron Devices, 2022).", "limits": "There is no silicon channel, gate metal or fixed charge, and the layer was put at the interface by hand. The potentials have no explicit long-range electrostatics. PET-MAD's energies favour large dipoles more than r²SCAN's do, so it probably exaggerates differences between layers. The slab's free faces can set its gap. The melt's height is fixed by an assumed volume for each oxide, which the added thickness mostly repeats.", "note": "This is one small glass. Its step scatters from glass to glass by 0.6 to 1.2 V, depending on the layer, so only the mean of many is a prediction. A state's shares are as the DFT code divides it among the atoms, and another division would give other shares.", "zero_of_the_shifts": "The blank only adds HfO₂ to HfO₂, which should shift nothing, yet its vacuum step lies 0.21 ± 0.05 V from that of the stack with no layer, for an unknown cause. So the zero of these shifts is unsure by about that much, and those from the blank were mostly more negative than the measured ones. This layer's mean shift is negative from the blank and positive from the stack with no layer, so the calculation doesn't show which way it moves a threshold.", "threshold_shift_of_all_cells_V": {"mean": -0.202, "standard_error": 0.075, "cells": 128, "mean_from_the_stack_with_no_layer": 0.011}, "r2SCAN": {"vacuum_step_hafnia_less_silica_eV": -0.706, "slab_gap_eV": 2.002, "highest_filled_state_shares": {"O": 0.95, "Si": 0.0, "Hf": 0.04, "V": 0.0, "Y": 0.0}, "lowest_empty_state_shares": {"O": 0.26, "Si": 0.03, "Hf": 0.0, "V": 0.71, "Y": 0.0}, "threshold_shift_V": 0.013, "largest_force_left_eV_per_angstrom": 0.11, "dopants": {"V": {"effective_coordination_number": 3.8, "oxygen_bond_angstrom": 1.705, "share_of_its_oxygens_on_Si": 0.5, "share_of_its_oxygens_on_Hf": 0.5}, "Y": {"effective_coordination_number": 3.79, "oxygen_bond_angstrom": 2.212, "share_of_its_oxygens_on_Si": 0.44, "share_of_its_oxygens_on_Hf": 0.67}}, "Si_O_Si_bridges": 42, "oxygens_on_one_Si": 12, "O_O_bonds": 0}, "structure_from_the_learned_potentials": {"cell_angstrom": [10.5, 10.5, 28.0], "elements": "O Si O O Si O O O O O O O Si Si O O Si Si O O Si O O O O O O Si Si O Si Si O Si Si Si O Si O O O Si Si O O O O O Si Si O O Si Si O O O O O O Si O O O O Si O O O O Si O O O O Hf O O Hf O O O O O O O Hf O O O O O O Hf O O O O Hf O O O Hf Hf O O Hf Hf O O O O O O O O Hf O Hf O Hf Hf O Hf O Hf O Hf O Hf Hf O Hf O O Hf O Hf Hf O O Hf O Hf V O Y V O O O Y O O O O", "tags": "111010100010011100000100100111111011000101011111000100100001010010110010122222112211112221212122112212111122211111121222122221212111212122211211111111111111", "positions_angstrom": [[2.081, 6.574, 9.126], [2.876, 9.508, 11.954], [10.469, 1.904, 10.302], [10.174, 3.996, 5.243], [6.868, 0.469, 14.155], [6.128, 1.006, 5.72], [5.558, 1.393, 10.212], [4.032, 7.667, 8.344], [0.287, 7.834, 7.558], [8.171, 8.088, 7.908], [5.603, 0.536, 15.14], [9.475, 1.37, 5.634], [5.433, 10.312, 6.615], [2.871, 5.095, 9.298], [9.789, 8.672, 9.939], [9.082, 0.161, 11.625], [9.619, 8.668, 8.308], [2.504, 10.096, 6.876], [2.319, 4.42, 5.621], [2.261, 8.677, 6.074], [0.765, 8.012, 6.014], [1.134, 3.223, 12.138], [1.303, 0.606, 6.504], [10.314, 9.224, 5.403], [7.839, 8.36, 11.763], [5.412, 8.695, 6.297], [7.575, 3.194, 5.544], [0.794, 8.854, 13.861], [5.078, 1.062, 11.719], [3.922, 5.41, 10.486], [7.019, 6.966, 11.601], [8.952, 1.578, 10.851], [10.087, 4.37, 9.924], [4.936, 7.294, 7.04], [4.553, 5.527, 11.991], [0.667, 3.343, 10.552], [6.409, 2.52, 7.847], [6.594, 1.3, 8.908], [6.242, 6.45, 7.487], [2.006, 3.814, 9.824], [8.523, 5.543, 8.466], [9.257, 9.076, 11.449], [10.264, 0.127, 6.288], [8.061, 1.274, 9.524], [3.48, 5.606, 13.207], [3.876, 2.09, 12.241], [5.456, 6.932, 12.07], [6.337, 1.109, 12.727], [9.132, 2.937, 5.951], [0.816, 5.0, 5.875], [6.099, 10.469, 8.098], [2.647, 8.545, 10.689], [6.217, 2.586, 6.222], [9.75, 4.507, 8.34], [4.384, 10.08, 11.891], [9.269, 3.171, 7.555], [0.504, 5.069, 7.473], [4.152, 6.164, 6.163], [0.719, 6.55, 5.31], [6.963, 6.775, 10.0], [3.755, 4.588, 6.394], [4.963, 2.52, 17.422], [2.544, 9.824, 8.468], [3.454, 4.271, 7.958], [10.324, 8.578, 12.581], [7.463, 6.754, 8.48], [5.631, 4.309, 12.068], [8.366, 2.758, 11.781], [3.888, 0.28, 6.474], [4.923, 3.544, 5.895], [2.713, 8.158, 9.117], [9.679, 10.195, 7.75], [6.723, 10.499, 17.852], [2.805, 2.392, 20.737], [0.08, 2.384, 20.932], [4.209, 7.634, 21.227], [2.838, 0.636, 22.688], [8.089, 0.636, 22.689], [7.314, 4.004, 13.017], [0.569, 10.238, 14.609], [0.073, 5.881, 20.936], [8.083, 4.135, 22.703], [9.343, 4.242, 19.081], [6.472, 5.45, 17.896], [1.975, 1.914, 14.338], [9.471, 7.648, 19.069], [9.456, 4.131, 21.228], [2.833, 4.133, 22.698], [0.399, 0.629, 22.747], [8.958, 4.067, 14.58], [2.797, 5.878, 20.74], [3.952, 4.208, 19.11], [8.047, 5.879, 20.742], [8.282, 5.979, 18.571], [8.056, 2.395, 20.742], [0.08, 9.379, 20.928], [6.248, 7.41, 15.694], [4.02, 7.448, 19.057], [1.547, 2.384, 22.32], [8.086, 7.632, 22.693], [9.161, 9.007, 16.789], [5.645, 7.639, 22.757], [5.039, 0.471, 16.998], [0.23, 7.61, 17.23], [1.61, 6.11, 16.742], [7.018, 7.802, 18.571], [4.209, 4.135, 21.227], [6.798, 2.387, 22.324], [5.326, 9.383, 20.936], [3.922, 0.501, 19.046], [7.974, 1.629, 14.626], [1.551, 7.492, 18.824], [2.398, 8.676, 13.32], [1.331, 1.249, 18.394], [7.693, 3.261, 16.875], [0.395, 7.632, 22.752], [5.463, 7.318, 17.462], [5.649, 0.635, 22.75], [9.461, 7.63, 21.224], [5.642, 4.135, 22.756], [8.24, 9.499, 18.526], [4.215, 0.637, 21.224], [2.834, 7.632, 22.695], [6.793, 5.884, 22.328], [5.33, 2.388, 20.935], [5.689, 4.158, 16.604], [5.323, 5.887, 20.941], [3.093, 2.392, 18.548], [2.804, 9.382, 20.739], [2.814, 9.125, 18.625], [1.239, 0.72, 16.236], [6.212, 4.055, 14.743], [1.546, 9.379, 22.32], [9.148, 6.338, 16.806], [8.056, 9.382, 20.74], [10.274, 2.486, 18.588], [0.392, 4.131, 22.754], [9.466, 0.631, 21.222], [6.796, 9.384, 22.322], [9.327, 0.716, 19.079], [0.639, 7.628, 14.92], [1.542, 5.879, 22.324], [4.223, 9.039, 17.104], [2.597, 5.662, 18.506], [2.196, 1.948, 12.732], [1.524, 3.809, 18.436], [8.203, 7.797, 15.107], [8.71, 2.817, 15.633], [1.434, 9.386, 17.114], [3.063, 1.245, 16.617], [10.196, 2.179, 16.512], [2.803, 6.588, 14.955], [7.818, 5.899, 12.562], [1.897, 0.346, 12.034], [4.142, 5.702, 16.723], [7.636, 9.598, 14.16]]}, "structure_after_r2SCAN": {"cell_angstrom": [10.5, 10.5, 28.0], "elements": "O Si O O Si O O O O O O O Si Si O O Si Si O O Si O O O O O O Si Si O Si Si O Si Si Si O Si O O O Si Si O O O O O Si Si O O Si Si O O O O O O Si O O O O Si O O O O Si O O O O Hf O O Hf O O O O O O O Hf O O O O O O Hf O O O O Hf O O O Hf Hf O O Hf Hf O O O O O O O O Hf O Hf O Hf Hf O Hf O Hf O Hf O Hf Hf O Hf O O Hf O Hf Hf O O Hf O Hf V O Y V O O O Y O O O O", "tags": "111010100010011100000100100111111011000101011111000100100001010010110010122222112211112221212122112212111122211111121222122221212111212122211211111111111111", "positions_angstrom": [[2.08, 6.576, 9.118], [3.03, 9.509, 11.863], [10.548, 1.895, 10.111], [10.174, 3.996, 5.243], [7.16, 0.324, 13.892], [6.128, 1.006, 5.72], [5.536, 1.456, 10.146], [4.032, 7.667, 8.344], [0.287, 7.834, 7.558], [8.171, 8.088, 7.908], [5.832, 0.334, 14.782], [9.475, 1.37, 5.634], [5.433, 10.312, 6.615], [2.908, 5.124, 9.282], [9.879, 8.648, 9.904], [9.293, 0.168, 11.565], [9.619, 8.668, 8.308], [2.504, 10.096, 6.876], [2.319, 4.42, 5.621], [2.261, 8.677, 6.074], [0.765, 8.012, 6.014], [1.162, 3.11, 12.073], [1.303, 0.606, 6.504], [10.314, 9.224, 5.403], [7.879, 8.439, 11.603], [5.412, 8.695, 6.297], [7.575, 3.194, 5.544], [0.971, 8.74, 13.688], [5.22, 1.033, 11.664], [4.063, 5.461, 10.357], [7.086, 7.026, 11.575], [9.066, 1.547, 10.745], [10.138, 4.373, 9.91], [4.936, 7.294, 7.04], [4.715, 5.499, 11.847], [0.719, 3.319, 10.495], [6.409, 2.52, 7.847], [6.594, 1.3, 8.908], [6.242, 6.45, 7.487], [2.081, 3.858, 9.875], [8.523, 5.543, 8.466], [9.351, 9.076, 11.398], [10.264, 0.127, 6.288], [8.065, 1.207, 9.514], [3.632, 5.429, 13.04], [4.068, 2.062, 12.269], [5.531, 6.947, 12.059], [6.613, 0.973, 12.468], [9.132, 2.937, 5.951], [0.816, 5.0, 5.875], [6.099, 10.469, 8.098], [2.714, 8.535, 10.643], [6.217, 2.586, 6.222], [9.75, 4.507, 8.34], [4.541, 10.044, 11.793], [9.269, 3.171, 7.555], [0.504, 5.069, 7.473], [4.152, 6.164, 6.163], [0.719, 6.55, 5.31], [6.966, 6.75, 9.992], [3.755, 4.588, 6.394], [5.271, 2.29, 17.064], [2.544, 9.824, 8.468], [3.454, 4.271, 7.958], [10.415, 8.456, 12.474], [7.463, 6.754, 8.48], [5.872, 4.358, 11.848], [8.547, 2.77, 11.654], [3.888, 0.28, 6.474], [4.923, 3.544, 5.895], [2.707, 8.158, 9.085], [9.679, 10.195, 7.75], [7.058, 10.276, 17.441], [3.212, 2.211, 20.372], [0.486, 2.202, 20.567], [4.616, 7.452, 20.862], [3.244, 0.454, 22.323], [8.496, 0.454, 22.324], [7.528, 4.052, 12.857], [0.747, 10.139, 14.385], [0.48, 5.699, 20.571], [8.49, 3.953, 22.338], [9.716, 4.09, 18.722], [6.783, 5.298, 17.62], [2.104, 1.888, 14.238], [9.844, 7.454, 18.722], [9.863, 3.949, 20.863], [3.24, 3.951, 22.333], [0.805, 0.447, 22.382], [9.203, 3.977, 14.319], [3.203, 5.696, 20.375], [4.357, 4.016, 18.712], [8.453, 5.697, 20.377], [8.613, 5.801, 18.231], [8.462, 2.213, 20.377], [0.486, 9.197, 20.564], [6.574, 7.183, 15.348], [4.41, 7.299, 18.723], [1.953, 2.202, 21.955], [8.492, 7.45, 22.328], [9.517, 8.838, 16.472], [6.051, 7.457, 22.392], [5.343, 0.251, 16.654], [0.55, 7.429, 16.937], [1.911, 5.914, 16.428], [7.392, 7.625, 18.237], [4.616, 3.953, 20.862], [7.204, 2.205, 21.959], [5.732, 9.202, 20.571], [4.292, 0.298, 18.684], [8.211, 1.509, 14.407], [1.929, 7.294, 18.503], [2.585, 8.63, 13.189], [1.66, 1.08, 18.093], [7.97, 3.141, 16.609], [0.801, 7.45, 22.387], [5.827, 7.167, 17.13], [6.056, 0.453, 22.385], [9.868, 7.448, 20.86], [6.049, 3.953, 22.391], [8.581, 9.331, 18.172], [4.622, 0.455, 20.859], [3.24, 7.45, 22.33], [7.2, 5.702, 21.963], [5.737, 2.206, 20.57], [5.941, 4.001, 16.392], [5.729, 5.705, 20.576], [3.44, 2.195, 18.206], [3.21, 9.2, 20.374], [3.168, 8.924, 18.285], [1.51, 0.547, 16.009], [6.432, 3.932, 14.518], [1.952, 9.197, 21.955], [9.458, 6.168, 16.465], [8.462, 9.2, 20.375], [10.596, 2.324, 18.273], [0.798, 3.949, 22.389], [9.873, 0.449, 20.857], [7.202, 9.202, 21.957], [9.683, 0.53, 18.713], [0.872, 7.48, 14.692], [1.948, 5.697, 21.959], [4.528, 8.821, 16.712], [2.957, 5.469, 18.161], [2.351, 1.942, 12.646], [1.897, 3.631, 18.101], [8.531, 7.59, 14.78], [8.983, 2.704, 15.365], [1.765, 9.189, 16.804], [3.362, 1.003, 16.286], [10.463, 2.048, 16.222], [3.102, 6.533, 14.74], [7.96, 6.033, 12.56], [2.068, 0.354, 11.937], [4.447, 5.578, 16.449], [7.966, 9.476, 13.949]]}, "run_times": ["melt and quench of 2 cells with the learned potential PET-MAD, 64 runs (156 atoms): 1,928 to 7,287 s each on 4 vCPUs (AMD EPYC, Intel Xeon).", "r²SCAN relaxation, 128 runs (156 atoms): 80 to 894 s each on 16 vCPUs (AMD EPYC, Intel Xeon).", "HSE06 single point, 4 runs (156 atoms): 507 to 569 s each on 16 vCPUs (AMD EPYC)."]}